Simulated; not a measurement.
{"formula": "CaZn2Sb2", "space_group": "P-3m1", "property": "point defect", "of": {"defect": "interstitial H"}, "method": {"name": "HSE06 supercell at one k-point, with the atoms held where r²SCAN+rVV10 left them after a search in PBEsol, and corrected for its size", "program": "VASP 6.6.1, with our DFT code for the band gap and the permittivities, and pydefect 0.10.1 for the correction", "known_error": "Hydrogen's levels were 0.09 eV from measured ones on average in eight semiconductors."}, "notes": ["Only its likeliest places were calculated, so a lower one may have been missed. Only the nearest neighbours are listed, so longer bonds may be left out.", "The remaining notes are on the crystal's structure and ground state.", "With spin–orbit coupling a gap in r²SCAN+rVV10 is usually too narrow, so it needn't be nearer the real one than the gap without."], "caution": "Some of these results are doubtful; see the notes after them.", "values": {"host_band_gap_eV": 0.5, "stable_charges": [1, -1], "transition_levels": [{"charges": "+1/-1", "above_valence_band_eV": 0.16, "below_conduction_band_eV": 0.34}]}, "structure": {"cell": {"a": 4.42, "c": 7.413}, "sites": [["Ca", "1a", 0, 0, 0], ["Zn", "2d", "1/3", "2/3", 0.3684], ["Sb", "2d", "1/3", "2/3", 0.7422]], "relaxed_in": "r²SCAN+rVV10", "starting_structure": "a measured one from the Crystallography Open Database"}, "ground_state": {"method": "r²SCAN+rVV10", "program": "our DFT code", "energy_above_hull_meV_per_atom": 0, "magnetic_order": "none"}, "notes_on_the_results": {"notes": ["Charges from +1 to −1 were calculated, in a supercell of 50 atoms whose images lie 10.7 Å apart. There, at one mean-value k-point, away from Γ, VASP relaxed ten defect structures with PBEsol, and then, with r²SCAN+rVV10, the best at each charge that the defect held. A relaxation stops, often at its first step in the second functional, once it is predicted to gain under 4 meV more in the first or 8 meV in the second, and that gain is counted. One that runs out of steps may have up to 50 meV left. The size correction (after Kumagai and Oba) uses a static permittivity of 19 to 22 by axis, from our DFT code's perturbation theory with r²SCAN. That functional gives this crystal a direct gap of only 0.16 eV, so the permittivity is a rough one, from a coarse k-mesh that avoids the points of high symmetry.", "VASP then ran HSE06 on two of the defect's structures and on the perfect cell, with the atoms held. Those are the states that were stable in r²SCAN or might become so, and the hybrid hasn't tested any other charge. The valence-band top is the perfect cell's highest level, moved by r²SCAN's step from its k-point to the true top, and the gap of 0.5 eV is HSE06's by our DFT code. Spin–orbit coupling is left out, and may narrow that gap by up to a few tenths of an eV.", "As the Fermi level rises through the gap, the defect's charge goes from +1 to −1. (+1/−1) lies 0.16 eV above the valence-band top and 0.34 eV below the conduction-band bottom. It takes more than one electron at once (negative U), and there the charge 0 lies 0.15 eV higher by a hydrogen-like estimate.", "Counting from the valence-band top, the study from r²SCAN+rVV10's energies, in the same gap, has (+1/−1) at 0.03 eV.", "At a charge of +1, it has 1 Sb at 1.81 Å, and one Zn atom has moved 0.8 Å away from it. At a charge of −1, it has 1 Zn at 1.83 Å and 3 Ca at 2.30 to 2.33 Å.", "The remaining notes are on the crystal's structure and ground state.", "In r²SCAN+rVV10, a gap as narrow as this crystal's is often half the real one, or less."]}, "run_times": {"this_property": ["Our DFT code, r²SCAN single point, 2 runs (5 atoms): 6 s (75 k-points) and 7 s (375 k-points) on 4 vCPUs (AMD EPYC).", "Our DFT code, r²SCAN single point with band energies, 3 runs (5 atoms, 240 k-points): from 7 s (bands at 3 k-points) to 18 s (bands at 139 k-points) on 4 vCPUs, summing to 33 s.", "Our DFT code, HSE06 single point (5 atoms, 144 k-points): 20 s on 16 vCPUs (AMD EPYC).", "Our DFT code, HSE06 single point with band energies (5 atoms, 144 k-points, bands at 4 k-points): 43 s on 16 vCPUs (AMD EPYC).", "Our DFT code, r²SCAN single point with band energies (5 atoms, 196 k-points, bands at 4 k-points): 7 s on 4 vCPUs (AMD EPYC).", "Our DFT code, r²SCAN DFPT permittivity and Born charges with their ground state (5 atoms, 75 k-points): 2.3 min on 4 vCPUs (AMD EPYC).", "Our DFT code, r²SCAN DFPT Γ-point phonons with their ground state (5 atoms, 75 k-points): 4.5 min on 4 vCPUs (AMD EPYC).", "pydefect, finite-size charge corrections, 12 runs: 2 to 3 s each on 4 vCPUs (AMD EPYC), summing to 26 s.", "Its runs, timed or not, include those on the perfect crystal, and the semilocal search for the defect's structures."]}}